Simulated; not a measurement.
{"formula": "Sc6Sb2AsSe3", "space_group": "C2/m", "property": "Bader charges", "method": {"name": "r²SCAN, with Bader's analysis of the density", "program": "our DFT code", "known_error": "In our tests on over 100 crystals, our DFT code's and VASP's mean charges of an element differed by 0.01 e in the median, and by about 0.3 e at most, in perchlorates, where our DFT code's match a calculation with all the electrons."}, "notes": ["A Bader charge is not an oxidation state: in a salt it's usually smaller, and in an alloy it also counts how the atoms share the space.", "Our own script averages the atoms' charges, and gives any maximum of the density on a bond between two like atoms of a non-metal or metalloid to those atoms.", "Electrons between the atoms, as in an electride, count as an atom's unless the density has a maximum there.", "The values leave out spin–orbit coupling."], "values": {"mean_charges_e": {"Sc": 1.61, "Sb": -1.63, "As": -1.89, "Se": -1.5}, "mean_basin_volumes_Å3": {"Sc": 11.7, "Sb": 36.0, "As": 31.0, "Se": 30.7}}, "structure": {"cell": {"a": 17.339, "b": 3.953, "c": 7.96, "beta": 103.2}, "sites": [["Sc", "4i", 0.1589, 0, 0.0715], ["Sc", "4i", 0.1606, 0, 0.5925], ["Sc", "4i", 0.4979, 0, 0.234], ["Sb", "4i", 0.3321, 0, 0.6642], ["As", "2a", 0, 0, 0], ["Se", "2c", 0, 0, 0.5], ["Se", "4i", 0.3322, 0, 0.1637]], "relaxed_in": "r²SCAN", "starting_structure": "a calculated one from the Alexandria database"}, "ground_state": {"method": "r²SCAN", "program": "our DFT code", "energy_above_hull_meV_per_atom": 37, "magnetic_order": "none"}, "run_times": {"this_property": ["Our DFT code, r²SCAN single point with Bader charges (12 atoms, 405 k-points): 23 s on 16 vCPUs (AMD EPYC)."]}}